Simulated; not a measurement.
{"film": "Mo", "face": "Mo(110)", "precursor": "MoOCl4", "co_reactants": ["CO"], "about": "A calculated cycle of thermal atomic layer deposition (ALD), in growth on one face of the film itself, so it says nothing of nucleation on another material. Its values are calculated, and use a measurement only where they say so. The precursor and the process may never have been tried, and volatility wasn't calculated. * marks an adsorbed species, (g) a gas and (s) a solid. Formulas show which atoms are joined, and no multiple bonds.", "caveat": "In rev-vdW-DF2's tests of this slab with Cl, CO and an adatom, a finer k-mesh than the energies' moved an energy of adsorption by up to 0.03 eV (1.5%), a wider cell (where the site was the same) by 0.02 eV (0.8%), and more held layers by 0.02 eV (0.9%), where the percentages are of those energies' mean size.", "series": ["Thermal ALD on Mo(110) with CO, in which the metal's precursor changes", "Thermal ALD on Mo(110) from MoOCl4, in which the co-reactant changes", "Thermal ALD from MoOCl4 and CO, in which the film or its face changes"], "conditions": "MoOCl4 at 10 Pa for 2 s, then CO at 100 Pa for 10 s, each followed by 5 s in vacuum.", "method": {"slab": "The slab was cut from the crystal at rev-vdW-DF2's lattice (a = 3.149 Å), and is 6.7 Å thick, with its lowest 50% of atoms held.", "dft": "Plane-wave PAW DFT in our DFT code. Each adsorbed fragment and each step was calculated alone on a slab about 11 to 14 Å wide. Learned potentials proposed poses and paths, and rev-vdW-DF2 gave the structures and the adsorbates' harmonic vibrations. r²SCAN+rVV10, optB88-vdW and RPBE are single points on those. optB88-vdW is close kin to rev-vdW-DF2, so their agreement shows little. RPBE has no dispersion, and can leave a molecule unbound on those structures, which acts as a false barrier to its landing, so its kinetics means little for bulky precursors.", "network": "The steps were listed by rule: the loss of each ligand, the scissions of small fragments, chosen transfers of H and of ligands, and the ways to volatile products. A step outside that list may be faster. A metal complex or silane that any of our cycles doses is taken only in the pose in which it lands, even where a step makes it on the face. Some have a form that is lower by 0.2 to about 2 eV, so such a step can be far too slow. No step here joins C* to C2*, which can matter. ", "rates": "Harmonic transition-state theory, on the adsorbates' own modes less a saddle's lowest, with those under 50 cm⁻¹ raised to that, and ideal gases with their full entropy. There's no tunnelling, and equivalent paths count once. Diffusion and a molecule's landing in its adsorbed state are assumed to have no barrier. An atom joins or leaves a solid, with no barrier, as a bare adatom. On a flat face a lone one usually lies well above the solid, so the last ligand may leave more easily at a real step or island. A metal atom can also do so with one of the face's O, as at a kink, and in a further run with one halogen. Either can give etching, which may or may not be real. Where DFT's layers of a compound film's own elements, or of Al or Zn, gather into islands, atoms also pass straight between those and the solids, which can speed etching as well as growth, though a step's values are a lone adatom's. Other atoms first have to leave theirs.", "simulation": "Our own mean-field rate equations, with 15 sites a nm² and nothing fitted to measurements, ran from the clean face for up to 100 cycles. Residues can go on building up for thousands, so even a growth that isn't marked as still changing may later fall, or stop. By-products never return, one with a metal, Si or B but no C or H leaves no faster than its vapour pressure in that functional allows (where it isn't also a reactant, and the calculated solids and 100 Pa of O2 can make it up; RPBE's is often many powers of ten above the others', and can give false etching), and the face keeps its structure. In a cycle, residues stay on top and block the face, and a solid that their chemical potentials favour is only noted. The precursor was also run by itself, on the steps that all its cycles on this face share, and once more with its metal's carbides, nitrides, oxides and phosphides free to grow and one atomic layer of the film within reach. Any carbon of its own can also become graphite, with no barrier, in a third such run, and in no other. In those three its own O, and its N except on a nitride, are crowded as its other fragments are. No other solid has a surface of its own, so the model can miss the growth of an oxide that ends a real window. The cycles ended sooner only where they repeated exactly, or were very slow to integrate. Any others are marked as still changing if their deposit varied by over 5% plus 0.005 atoms a nm² in the last 30, unless they swing. A swing's mean can depend on the time steps. Bare foreign adatoms that are under 1e-20 a site name no solid, unless the face also holds islands of them, or bare carbon chains.", "crowding": "A fragment's binding weakens as in DFT's layers of it, or of one with the same two or more atoms other than H, and steeply beyond the densest, which a small cell can make too sharp for a large ligand. Any other, and NH3, is raised by the layer's spreading pressure times its van der Waals footprint, and if it's volatile by at most its binding. Any attraction in DFT's layers is left out, unless single atoms gather into islands. A gas with a calculated vapour pressure counts as volatile above 1e-4 Pa, a sharp switch that can itself start or stop the growth. Only this cycle's own layers lend their curves, so another cycle on this face may crowd the same fragment differently. A molecule that may lie on top of the layer takes almost no room, so one that evaporates slowly can pile up past a layer. A metal complex's saddle is raised as its reactants are, and any other by the mean of its two sides. There are no hydrogen bonds between unlike species, so NH3 and H2O are hindered too much. In 5678 of our rev-vdW-DF2 calculations of a fragment or a saddle in a layer of another, made after this rule was chosen, the mean rise was 0.52 eV, and 0.80 eV by this rule, whose mean error was 0.50 eV (77% of the rises' mean size). 40% of those layers were of O, CO, Cl or F, and 75% on pure metals. A full layer can jam, since a step's products need their whole size in it, which can give a false lack of growth. Growth can be very sensitive to those sizes: making one residue 7% smaller cut one cycle's a hundredfold, and giving fragments that differ only in H their own sizes, in place of one, moved some onsets by over 200 K, in several functionals alike. The model also assumes that H crowds only H, that bare metal atoms crowd only each other, that a co-reactant's own O, N, halogen, Si, B, Al or Zn species crowd only each other (but for O beside a halide or oxide precursor), and that all the rest crowd each other. In DFT's layers those groups do crowd each other. The assumption stands in for a real layer's defects and for reactions on top of it, so the groups' amounts can add up to more than a real face holds. One further run has a single group."}, "checks_against_measurements": ["This model missed our pass mark against published processes (70% of each outcome right, and temperatures within 50 K, better than guessing their median and 75% in order). So did an earlier version, whose cases guided its changes. It ran at its own doses, on flat faces, and is fitted to no case, but wasn't built blind to any. Growth counted, self-limited or not, at any temperature that the paper tried, unless one foreign solid stayed favoured. The figures are rev-vdW-DF2's. Its new cases are too few for a pass. Of 6 processes that grew the metal, it grew it in 3, but all of those are just old cases with one more dose. In 6 that grew an oxide or a nitride, it grew no metal, but nothing else either. For 7 precursors, its temperatures of decomposition were a mean 219 K from the published ones (42% of the absolute temperature; +162 K with its sign), or 120 K (23%; +40 K) if their carbon can become graphite, against 85 K for guessing their median. Many of the published ones are only upper bounds, and one is disputed. On the old cases, which are no test of the changes, it grew the metal in 19 of the 24 that did (RPBE in 4, and rev-vdW-DF2 in 2 if every adsorbate crowds every other), and wrongly in 3 of the 11 that didn't. It was off by 78 K (16%; +58 K) in 18 lowest reported temperatures of growth, against 47 K for guessing, and by 267 K (50%; +255 K) in 8 of decomposition, or 126 K (24%; +37 K) with graphite, against 86 K. Temperatures outside 50 to 650 °C count as those ends, and without graphite 9 of the 15 precursors didn't decompose below 650 °C. Most of the processes that grew the metal burn the ligands of Ru, Rh or Ir, and none confirms the model's growth from a chloride, or of a silicide or an aluminide.", "Against the tabulated enthalpies of 26 whole reactions of 12 precursors (halides, carbonyls and RuO₄), for each molecule of precursor, the mean absolute error was 1.57 eV (47% of the mean size) in rev-vdW-DF2, 1.59 (47%) in r²SCAN+rVV10, 1.94 (57%) in optB88-vdW and 1.76 (52%) in RPBE. Every one was too far uphill in every method, so the methods' spread doesn't show this error. VASP repeated three of them in all but RPBE, and was a further 0.05 to 0.36 eV uphill (2% to 13% of the error). In rev-vdW-DF2, 93 differences between them of over 0.3 eV (5.1 on average) were 15% off, and 95% had the right sign. So rev-vdW-DF2 missed our pass mark (0.5 eV and 15%). For 3 that burn two precursors' ligands, the mean absolute error was 5.53 eV (8.9% of the mean size) in rev-vdW-DF2, 4.46 (7.1%) in r²SCAN+rVV10, 5.67 (9.1%) in optB88-vdW and 4.88 (7.8%) in RPBE. So rev-vdW-DF2 missed our pass mark (the same).", "Against 15 barriers of small molecules on Ru, Rh, Ir and NiAl, derived from measurements (three are those of functionals that match molecular beams, one of them RPBE), the mean absolute error was 0.41 eV (46% of the mean size) in rev-vdW-DF2, 0.50 (55%) in r²SCAN+rVV10, 0.35 (39%) in optB88-vdW and 0.16 (18%) in RPBE. On average rev-vdW-DF2 put the 7 from the gas 0.56 eV (77%) too low, the 5 splittings on the surface 0.29 eV (31%) too low and the 3 recombinations 0.28 eV (22%) too high. In rev-vdW-DF2, 29 differences between them of over 0.2 eV (0.87 on average) were 58% off, and 86% had the right sign. So rev-vdW-DF2 missed our pass mark (0.2 eV and 25%, with differences under 50% off and 85% right in sign). RPBE met it. Trends between faces are barely tested. No measured case had a halogen, a precursor or a large ligand, or was on Mo or a silicide.", "Against 9 binding energies of H, O and small molecules on Ru, Rh and Ir, derived from measurements, the mean absolute error was 0.33 eV (29% of the mean size) in rev-vdW-DF2, 0.49 (43%) in r²SCAN+rVV10, 0.33 (29%) in optB88-vdW and 0.29 (25%) in RPBE. In rev-vdW-DF2, all of them were too strong. RPBE's error is mostly that of NH₃ and two alkanes, which it binds too weakly or not at all. In rev-vdW-DF2, 7 differences between them of over 0.2 eV (0.61 on average) were 25% off, and 100% had the right sign. So rev-vdW-DF2 missed our pass mark (0.2 eV and 25%, with differences under 50% off and 85% right in sign). Trends between faces are barely tested. No measured case had a halogen, a precursor or a large ligand, or was on Mo or a compound."], "this_network": {"fragments": 29, "steps": {"with a saddle": 30, "with no saddle on their lowest proposed path": 1, "dropped, since a fragment of theirs falls apart by itself": 1}, "layers": 5}, "how_steps_are_given": "Each functional's list is the reaction energy and the barrier (electronic, in eV), and log10 of the rate constant per second at 200, 300 and 400 °C. All are for the bare face, and count from reactants that lie apart, so crowding changes them. A rate is the constant times each reactant's coverage, and a landing's is for one site at its dose's pressure. The bonds and the prefactor are rev-vdW-DF2's, and the prefactor goes with the electronic barrier at 300 °C. The lists of fastest steps rank only scissions, chosen transfers and desorption, and not additions or most other reverse steps, which may be faster.", "cycle": {"simulation": "rev-vdW-DF2's at 525 °C", "outcome": "self-limited growth", "its last cycle's balance for each Mo atom, to two figures, without traces but with side reactions, which an endless supply of gas can make huge": "23 MoOCl4(g) + 21 CO(g) → Mo(s) + 20 MoCl4(g) + 1.8 MoOCl3(g) + 0.26 MoO2Cl2(g) + 21 CO2(g) + 3.1 Cl2(g)", "doubt": "For its gases to leave at 525 °C, the model's crowding has to weaken their binding: MoCl4's by at least 2.6 eV, Cl2's by at least 3.3 eV, MoOCl3's by at least 2.1 eV and MoO2Cl2's by at least 1.9 eV. On a real face they may stay, or react in another way.", "route": "One closed route along that cycle's net flows, for one unit of Mo. Others run beside it, so its net reaction needn't be the balance. By rev-vdW-DF2's free energies, about 1e-3 Pa of each by-product would stop it, and the model lets none build up.", "net": {"reaction": "MoOCl4(g) + CO(g) → Mo(s) + CO2(g) + 2 Cl2(g)", "electronic energy, and free energy at 200, 300 and 400 °C with each gas at 1 bar, in eV": {"rev-vdW-DF2": [3.47, 2.99, 2.89, 2.79], "r²SCAN+rVV10": [3.79, 3.31, 3.21, 3.11], "optB88-vdW": [3.74, 3.27, 3.17, 3.07], "RPBE": [3.6, 3.13, 3.03, 2.93]}, "agreement": "The functionals agree on the sign at 300 °C, where they differ by up to 0.32 eV, or 10% of its mean size.", "by_other_methods": {"about": "Enthalpy at 298 K, partly from measurement. The gases and the solid's free atoms are in each method, in Gaussians, with rev-vdW-DF2's vibrations. The atoms condense by their elements' measured enthalpies of sublimation (CRC Handbook, 2000), and a compound forms from its elements in rev-vdW-DF2. It has no spin–orbit coupling, whose lowering of a heavy atom would put deposition further downhill. No rate or simulation uses it. Against the tabulated enthalpies of 12 reductions of gaseous halides and oxides by H₂, the mean absolute error was 0.46 eV (20% of the mean size) in ωB97M-V, 0.55 (23%) in ωB97M(2) and 0.35 (15%) in CCSD(T). So ωB97M-V missed our pass mark (0.5 eV and 15%). On the 26 reactions by which the slabs' methods were checked, the mean absolute error was 0.72 eV (21% of the mean size) in ωB97M-V, 0.85 (25%) in ωB97M(2) and 0.32 (9.4%) in CCSD(T). On the 3 that burn ligands, the mean absolute error was 1.68 eV (2.7% of the mean size) in ωB97M-V, 1.68 (2.7%) in ωB97M(2) and 0.32 (2.1%) in CCSD(T) (on the 1 that gave a value). No scored case had Rh or Ir.", "enthalpy_at_25_°C_eV": {"CCSD(T)": 2.68, "ωB97M-V": 2.19, "ωB97M(2)": 3.15}}}, "doses": [{"dose": "MoOCl4", "sum": "MoOCl4(g) → Mo(s) + 2 Cl2(g) + O*", "steps": [{"step": "MoOCl4(g) → MoOCl4*", "rev-vdW-DF2": [-6.07, 0.0, 3.7, 3.7, 3.6], "r²SCAN+rVV10": [-6.79, 0.0, 3.7, 3.7, 3.6], "optB88-vdW": [-5.98, 0.0, 3.7, 3.7, 3.6], "RPBE": [-3.88, 0.0, 3.7, 3.7, 3.6]}, {"step": "MoOCl4* → MoOCl2* + 2 Cl*, with no saddle by assumption", "note": "Many starts of MoOCl4* fell apart as they relaxed on the learned potential PET-MAD, so the simulation lets it split and rejoin with no saddle, beside any path that has one. DFT didn't test that.", "reaction_energy_eV": {"rev-vdW-DF2": -1.42, "r²SCAN+rVV10": -1.4, "optB88-vdW": -1.46, "RPBE": -1.45}}, {"step": "MoOCl2* → MoOCl* + Cl*", "rev-vdW-DF2": [-0.69, 0.12, 11.1, 11.4, 11.5], "r²SCAN+rVV10": [-0.73, 0.07, 11.7, 11.8, 11.9], "optB88-vdW": [-0.66, 0.14, 11.0, 11.3, 11.4], "RPBE": [-0.65, 0.0, 12.5, 12.5, 12.5], "bonds_at_the_saddle": "Mo–Cl 2.69 Å", "log10_prefactor": 12.5}, {"step": "MoOCl* → MoCl* + O*", "rev-vdW-DF2": [-0.01, 0.5, 7.4, 8.3, 9.0], "r²SCAN+rVV10": [-0.01, 0.54, 7.1, 8.1, 8.7], "optB88-vdW": [-0.03, 0.48, 7.7, 8.6, 9.2], "RPBE": [-0.09, 0.47, 7.7, 8.6, 9.2], "bonds_at_the_saddle": "Mo–O 2.83 Å", "log10_prefactor": 12.8}, {"step": "MoCl* → Mo* + Cl*", "rev-vdW-DF2": [-0.3, 0.09, 11.7, 11.9, 12.0], "r²SCAN+rVV10": [-0.32, 0.08, 11.8, 12.0, 12.1], "optB88-vdW": [-0.28, 0.09, 11.7, 11.9, 12.0], "RPBE": [-0.19, 0.14, 11.2, 11.5, 11.6], "bonds_at_the_saddle": "Mo–Cl 2.72 Å", "log10_prefactor": 12.7}, {"step": "2 Cl* → Cl2(g)", "times": "2", "note": "No minimum was found for Cl2*, whose pieces stand for it.", "rev-vdW-DF2": [6.01, 6.01, -47.2, -36.2, -28.5], "r²SCAN+rVV10": [6.52, 6.52, -52.7, -40.7, -32.3], "optB88-vdW": [6.01, 6.01, -47.2, -36.2, -28.5], "RPBE": [5.07, 5.07, -37.2, -28.0, -21.5], "log10_prefactor": 16.6}, {"step": "Mo* → Mo(s)", "reaction_energy_eV": {"rev-vdW-DF2": -1.12, "r²SCAN+rVV10": -1.18, "optB88-vdW": -1.03, "RPBE": -0.99}}]}, {"dose": "CO", "sum": "CO(g) + O* → CO2(g)", "steps": [{"step": "CO(g) → CO*", "rev-vdW-DF2": [-1.97, 0.0, 5.2, 5.1, 5.1], "r²SCAN+rVV10": [-2.17, 0.0, 5.2, 5.1, 5.1], "optB88-vdW": [-1.91, 0.0, 5.2, 5.1, 5.1], "RPBE": [-1.45, 0.0, 5.2, 5.1, 5.1]}, {"step": "CO* + O* → CO2*", "rev-vdW-DF2": [1.47, 1.74, -5.9, -2.7, -0.4], "r²SCAN+rVV10": [1.56, 1.86, -7.2, -3.8, -1.3], "optB88-vdW": [1.51, 1.76, -6.1, -2.8, -0.5], "RPBE": [1.58, 1.77, -6.2, -2.9, -0.6], "bonds_at_the_saddle": "C–O 1.66 Å", "log10_prefactor": 12.6}, {"step": "CO2* → CO2(g)", "rev-vdW-DF2": [1.55, 1.55, 0.1, 3.0, 5.0], "r²SCAN+rVV10": [1.77, 1.77, -2.2, 1.0, 3.3], "optB88-vdW": [1.54, 1.54, 0.2, 3.1, 5.1], "RPBE": [0.58, 0.58, 10.5, 11.6, 12.3], "log10_prefactor": 16.7}]}]}, "competing_reactions": {"fastest_steps_of_each_reactant_and_ligand": {"MoOCl4*": [{"step": "MoOCl4* → MoOCl2* + 2 Cl*, with no saddle by assumption", "values": "as above"}, {"step": "MoOCl4* → MoOCl3* + Cl*", "rev-vdW-DF2": [-1.06, 0.0, 12.2, 12.2, 12.2], "r²SCAN+rVV10": [-1.11, 0.0, 12.3, 12.3, 12.3], "optB88-vdW": [-1.06, 0.0, 12.3, 12.3, 12.3], "RPBE": [-0.89, 0.0, 12.3, 12.3, 12.3], "bonds_at_the_saddle": "Mo–Cl 2.58 Å", "log10_prefactor": 12.3}, {"step": "MoOCl4* → MoCl4* + O*", "note": "In DFT further bonds parted beyond its top.", "rev-vdW-DF2": [-1.16, 0.16, 10.8, 11.0, 11.2], "r²SCAN+rVV10": [-1.18, 0.18, 10.5, 10.8, 11.0], "optB88-vdW": [-1.22, 0.12, 11.1, 11.4, 11.5], "RPBE": [-1.12, 0.12, 11.1, 11.3, 11.5], "bonds_at_the_saddle": "Mo–O 2.56 Å", "log10_prefactor": 12.4}, {"step": "MoOCl4* → MoOCl4(g)", "rev-vdW-DF2": [6.07, 6.07, -46.6, -35.5, -27.7], "r²SCAN+rVV10": [6.79, 6.79, -54.3, -41.8, -33.1], "optB88-vdW": [5.98, 5.98, -45.6, -34.7, -27.0], "RPBE": [3.88, 3.88, -23.3, -16.2, -11.3], "log10_prefactor": 17.9}], "CO*": [{"step": "CO* → C* + O*", "rev-vdW-DF2": [-1.73, 0.83, 3.9, 5.4, 6.4], "r²SCAN+rVV10": [-1.88, 0.9, 3.1, 4.7, 5.8], "optB88-vdW": [-1.71, 0.82, 4.0, 5.4, 6.4], "RPBE": [-1.4, 1.03, 1.8, 3.6, 4.9], "bonds_at_the_saddle": "C–O 1.88 Å", "log10_prefactor": 12.7}, {"step": "CO* → CO(g)", "rev-vdW-DF2": [1.97, 1.97, -4.7, -1.1, 1.4], "r²SCAN+rVV10": [2.17, 2.17, -6.7, -2.8, -0.1], "optB88-vdW": [1.91, 1.91, -4.0, -0.5, 1.8], "RPBE": [1.45, 1.45, 0.9, 3.5, 5.3], "log10_prefactor": 16.2}]}, "the_precursor_alone": {"about": "One dose and purge of the precursor on the clean face at 400 °C, in rev-vdW-DF2's simulation.", "gases_given_off_less_taken_up_per_nm2": {"MoOCl4(g)": -16, "MoCl4(g)": 13, "Cl2(g)": 4.3, "MoOCl3(g)": 1.4, "MoO2Cl2(g)": 0.037}, "left_on_each_nm2": {"O*": 14}, "doubt": "For its gases to leave at 400 °C, the model's crowding has to weaken their binding: MoCl4's by at least 3.1 eV, Cl2's by at least 3.7 eV and MoOCl3's by at least 2.6 eV. On a real face they may stay, or react in another way.", "one_of_its_routes": "MoOCl4(g) → MoCl4(g) + O*", "steps": [{"step": "MoOCl4(g) → MoOCl4*", "values": "as above"}, {"step": "MoOCl4* → MoCl4* + O*", "values": "as above"}, {"step": "MoCl4* → MoCl4(g)", "rev-vdW-DF2": [5.74, 5.74, -42.1, -31.6, -24.3], "r²SCAN+rVV10": [5.91, 5.91, -43.9, -33.1, -25.5], "optB88-vdW": [5.64, 5.64, -41.0, -30.7, -23.5], "RPBE": [3.59, 3.59, -19.2, -12.7, -8.2], "log10_prefactor": 18.9}]}, "by_thermodynamics": {"about": "Each reactant's most favourable overall reaction by itself or with the film, whatever its rate, among the calculated solids and this network's gases, by rev-vdW-DF2's free energy at 300 °C.", "MoOCl4": {"reaction": "3/2 Mo(s) + MoOCl4(g) → 2 MoCl2(s) + 1/2 MoO2(s)", "electronic energy, and free energy at 200, 300 and 400 °C with each gas at 1 bar, in eV": {"rev-vdW-DF2": [-2.94, -1.76, -1.53, -1.3], "r²SCAN+rVV10": [-3.42, -2.24, -2.01, -1.78], "optB88-vdW": [-3.24, -2.06, -1.83, -1.6], "RPBE": [-1.34, -0.16, 0.08, 0.31]}, "agreement": "The functionals disagree on the sign at 300 °C, where they differ by up to 2.09 eV, or 153% of its mean size."}, "CO": {"reaction": "5/2 Mo(s) + CO(g) → Mo2C(s) + 1/2 MoO2(s)", "electronic energy, and free energy at 200, 300 and 400 °C with each gas at 1 bar, in eV": {"rev-vdW-DF2": [-2.99, -2.08, -1.9, -1.72], "r²SCAN+rVV10": [-3.11, -2.2, -2.02, -1.84], "optB88-vdW": [-3.01, -2.11, -1.92, -1.74], "RPBE": [-2.06, -1.16, -0.97, -0.79]}, "agreement": "The functionals agree on the sign at 300 °C, where they differ by up to 1.05 eV, or 62% of its mean size."}}, "decomposition_in_the_gas": {"method": "Single points in Gaussian bases in our DFT code, on PBE0-D3(BJ) structures, for the single steps that a search with the learned potential OrbMol-v2 found likeliest. Saddles have transition-state theory's rates, and bonds that break without one a ceiling, from rejoining at every collision. The rates are for 10 Pa of the vapour in 100 Pa of N2, and are forward ones alone, so less is lost where the products rejoin. Surfaces, chains and routes of several steps aren't counted, and can be far faster. Against 5 measured rates of silanes' and aluminium alkyls' eliminations at high pressure, the rates were off by a mean factor of 18.1 in ωB97M-V, 19.8 in PBE0-D3(BJ) and 86.0 in r²SCAN-D4. As free-energy barriers, in ωB97M-V, 8 differences between them of over 0.2 eV (0.68 on average) were 29% off, and 100% had the right sign. So ωB97M-V missed our pass mark (tenfold, with differences under 50% off and 85% right in sign). No transition metal's rate was checked, nor the slowing at low pressure. These rates aren't in the simulation.", "MoOCl4": {"fastest_at_400_°C": "MoOCl4 → MoOCl3 + Cl", "log10 of a ceiling on the calculated channels' forward rate per second at 200, 300 and 400 °C": {"ωB97M-V": [-3.8, -0.9, 1.0], "PBE0-D3(BJ)": [-5.6, -2.3, -0.1], "r²SCAN-D4": [-8.2, -4.3, -1.8], "ωB97M(2)": [-5.7, -2.4, -0.2], "CCSD(T)": [-4.7, -1.6, 0.4]}}, "CO": {"fastest_at_400_°C": "CO → C + O", "log10 of a ceiling on the calculated channels' forward rate per second at 200, 300 and 400 °C": {"ωB97M-V": [-111.6, -90.9, -76.4], "PBE0-D3(BJ)": [-109.4, -89.1, -74.9], "r²SCAN-D4": [-109.3, -89.1, -74.8], "ωB97M(2)": [-111.2, -90.6, -76.1], "CCSD(T)": [-109.4, -89.2, -74.9]}}}}, "simulated_growth": {"about": "Simulated every 25 °C. Growth is the metal's atoms a nm² in the last cycle, and counts from 0.15. It's unlimited, as in chemical vapour deposition, if it's over 30 or if a dose of the precursor by itself still deposits over a quarter as much after 200 to 1,900 s of it, on the shared steps, which lack any traps or routes that this cycle's add. That deposit may then still be changing, by tenfold or more. What one reactant deposits otherwise is named at about that share, and etching is a net loss of the metal. Such rates assume an endless supply of gas. Self-limited growth needn't be saturated, since the cycle may clear the residues that stop a reactant by itself. A window is where growth is self-limited, the metal's share of the deposit is within 9 at.% of the film's, the precursor doesn't go on depositing with its residues, and no foreign solid is named. One is named only if it's favoured at the end of every dose (in unlimited growth, of the precursor's), among the elements and the incomplete set of compounds, nearly all binary, that were calculated. The face also has to hold over one atom a nm² of each of its foreign elements, even if only in whole ligands, so a solid may be favoured within a window too. Of several, the one that gains most for each of its atoms is named, though another may be more stable. Wherever growth passed those tests as self-limited, up to five cycles were also run with the precursor's dose 100 times as long, and likewise with that of any co-reactant with Al or Zn. The precursor's part of a deposit is its metal, and that co-reactant's is all the rest. Unless that part was then under 4.5 atoms a nm², or under 7.5 times the usual growth, whole runs followed with the dose 10 and 100 times as long, and one that swings gives its mean. A rise from one length to the next is steep if each usual dose's length adds over 0.15 atoms a nm², and over a quarter of the usual growth. Growth doesn't count as self-limited where that part passes 45 atoms a nm² (80 for the precursor on a metal, with a co-reactant of Si or B, or with one of Al or Zn where the precursor alone deposits under 0.15) with or after a steep rise, even if it then levels off. Where the hundredfold dose gave under 45, but over 13.5 and over 22.5 times the usual growth, a dose 1,000 times as long was run too, which counts only if its own rise is steep. All those runs start from the clean face, which a longer dose can poison sooner, so a rise can be missed. The amounts are given up to 400 °C, and not for the further runs. All four functionals put every checked deposition from a halide, a carbonyl or RuO4 too far uphill, by about half of its enthalpy's mean size, so a lack of growth, or etching, may be false even where they agree.", "doubt": "Near or below the simulated amounts of O*, DFT's layers rebuild the face or react, so their saturation is unsure, and a real face may go on reacting.", "rev-vdW-DF2": {"outcomes": {"50 to 100 °C": "no growth of Mo, with solid MoCl2 favoured", "125 to 275 °C": "no growth of Mo, with solid MoO2 favoured", "300 to 375 °C": "no growth of Mo, with solid C favoured", "400 to 500 °C": "no growth of Mo", "525 to 650 °C": "self-limited growth"}, "°C": [100, 150, 200, 250, 300, 350, 400], "Mo in a cycle": [0, 0, 0, 0, 0, 0, 0], "Mo from the precursor alone": [0, 0, 0, 0, 0, 0, 0], "at_400_°C_where_the_cycles_give_no_growth": {"left_on_each_nm2": {"O*": 13, "C2*": 0.37, "C*": 0.2}}}, "r²SCAN+rVV10": {"outcomes": {"50 to 350 °C": "no growth of Mo, with solid MoO2 favoured", "375 to 575 °C": "no growth of Mo", "600 to 650 °C": "self-limited growth"}, "°C": [100, 150, 200, 250, 300, 350, 400], "Mo in a cycle": [0, 0, 0, 0, 0, 0, 0], "Mo from the precursor alone": [0, 0, 0, 0, 0, 0, 0], "at_400_°C_where_the_cycles_give_no_growth": {"left_on_each_nm2": {"O*": 14, "C2*": 0.17, "C*": 0.061}}}, "optB88-vdW": {"outcomes": {"50 to 100 °C": "no growth of Mo, with solid MoCl2 favoured", "125 to 450 °C": "no growth of Mo, with solid MoO2 favoured", "475 to 500 °C": "no growth of Mo", "525 to 650 °C": "self-limited growth"}, "°C": [100, 150, 200, 250, 300, 350, 400], "Mo in a cycle": [0, 0, 0, 0, 0, 0, 0], "Mo from the precursor alone": [0, 0, 0, 0, 0, 0, 0], "at_400_°C_where_the_cycles_give_no_growth": {"left_on_each_nm2": {"O*": 14, "C*": 0.092, "C2*": 0.053}}}, "RPBE": {"outcomes": {"50 to 325 °C": "no growth of Mo, with solid Mo4O11 favoured", "350 to 625 °C": "no growth of Mo", "650 °C": "etching"}, "°C": [100, 150, 200, 250, 300, 350, 400], "Mo in a cycle": [0, 0, 0, 0, 0, 0, 0], "Mo from the precursor alone": [0, 0, 0, 0, 0, 0, 0], "at_400_°C_where_the_cycles_give_no_growth": {"left_on_each_nm2": {"O*": 14}, "most_limiting_step": "CO* + O* → CO2*, in the dose and purge of CO. Its barrier on the bare face is 1.77 eV. Made ten times faster both ways, it raises the growth a few cycles later from 1.4e-06 to 9.8e-05, the most of 20 tried that pile up no residue. Over the last 20 of 200 more cycles the mean growth is 9.8e-05 with that haste, and 1.4e-06 without."}}, "rev-vdW-DF2, if every adsorbate crowds every other": {"50 to 100 °C": "no growth of Mo, with solid MoCl2 favoured", "125 to 275 °C": "no growth of Mo, with solid MoO2 favoured", "300 to 375 °C": "no growth of Mo, with solid C favoured", "400 to 500 °C": "no growth of Mo", "525 to 650 °C": "self-limited growth"}, "rev-vdW-DF2, if a metal atom can join or leave the film with one halogen, as at a kink": {"50 to 100 °C": "no growth of Mo, with solid MoCl2 favoured", "125 to 275 °C": "no growth of Mo, with solid MoO2 favoured", "300 to 375 °C": "no growth of Mo, with solid C favoured", "400 to 500 °C": "no growth of Mo", "525 to 650 °C": "self-limited growth"}}, "one_simulated_cycle": {"about": "Cycle 4 of rev-vdW-DF2's simulation at 525 °C, on each nm². Only the largest amounts are given.", "doses": [{"dose": "MoOCl4", "gases_given_off_less_taken_up": {"MoOCl4(g)": -5.5, "MoCl4(g)": 4.8, "CO(g)": 1.6, "Cl2(g)": 0.74, "MoOCl3(g)": 0.41, "MoO2Cl2(g)": 0.062}, "left_after_its_purge": {"O*": 14}}, {"dose": "CO", "gases_given_off_less_taken_up": {"CO(g)": -6.5, "CO2(g)": 5.0}, "left_after_its_purge": {"O*": 11, "C*": 0.58, "C2*": 0.5}}]}, "simulated_window_up_to_400_°C": {"rev-vdW-DF2": "none", "r²SCAN+rVV10": "none", "optB88-vdW": "none", "RPBE": "none", "agreement": "No functional has one.", "rev-vdW-DF2, if every adsorbate crowds every other": "none", "rev-vdW-DF2, if a metal atom can join or leave the film with one halogen, as at a kink": "none", "solids_within_a_cycle": "At 525 °C rev-vdW-DF2 favours solid MoO2 after MoOCl4, by 0.55 eV an atom; and C after CO, by 0.55 eV an atom. The model keeps such atoms on top, for another dose to remove, so a real film may be less pure, or that solid."}}